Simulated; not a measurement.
{"formula": "BiSb3Te6", "space_group": "Cm", "property": "surface energy and band edges", "of": {"face": "(1 0 0)", "terminations": ["2 Te, with Sb at 1.68 Å beneath it as cut", "2 Te, with Sb at 1.63 Å beneath it as cut"]}, "method": {"name": "r²SCAN+rVV10 on a slab, with HSE06 for the band edges that are marked so", "program": "dft", "known_error": "In our tests on ten faces, ionisation energies were on average 0.4 eV off in HSE06 and 0.8 in r²SCAN, and up to 1.1 and 1.7 too low (MgO), and seven faces' affinities 0.3 and 0.4 eV off on average, and up to 0.9 and 1.2; the surface energy is untested."}, "notes": ["Layers, chains or molecules can stay where the learned potential left them, with forces under the limit, so the outer atoms' moves are unsure.", "The cut breaks no bond between nearest neighbours.", "The slab's two sides differ, so its energy and stress are their means, and any pair of numbers is in the order of the terminations.", "The slab is bare and stoichiometric. A learned potential (PET-OMat) chose its cut and starting positions, from which r²SCAN+rVV10 relaxed it, with its middle held. A reconstruction may have been missed.", "The remaining notes are on the crystal's structure and ground state.", "The ground state's two gaps alone don't show whether spin–orbit coupling has inverted the bands.", "Without spin–orbit coupling, the gap in r²SCAN+rVV10 of a compound of Pb, Bi or Po can be far wider than the real one, as it is in PbTe and Bi₂Te₃.", "With spin–orbit coupling a gap in r²SCAN+rVV10 is usually too narrow, unless the bands are inverted, so it needn't be nearer the real one than the gap without."], "caution": "Some of these results are doubtful; see the notes after them.", "values": {"mean_surface_energy_J_per_m2": 0.16, "cleavage_energy_meV_per_A2": 20.4, "ionisation_energy_eV": [4.79, 4.75], "electron_affinity_eV": [4.42, 4.38], "ionisation_energy_hse06_eV": [4.88, 4.84], "electron_affinity_hse06_eV": [4.36, 4.32], "mean_tensile_surface_stress_averaged_over_directions_N_per_m": 0.2, "outer_atoms_move_out_from_slab_middle_A": [{"Te": 0.02}, {"Te": 0.02}]}, "structure": {"cell": {"a": 20.88, "b": 4.313, "c": 7.473, "beta": 96.87}, "sites": [["Bi", "2a", 0, 0, 0], ["Sb", "2a", 0.1931, 0, 0.3981], ["Sb", "2a", 0.4961, 0, 0.5022], ["Sb", "2a", 0.6881, 0, 0.8981], ["Te", "2a", 0.095, 0, 0.6962], ["Te", "2a", 0.2715, 0, 0.0896], ["Te", "2a", 0.4147, 0, 0.7988], ["Te", "2a", 0.5965, 0, 0.2028], ["Te", "2a", 0.7718, 0, 0.5937], ["Te", "2a", 0.9153, 0, 0.3132]], "relaxed_in": "r²SCAN+rVV10", "starting_structure": "a calculated one from the Alexandria database", "slab": {"atoms": 30, "thickness_A": 31.1, "surface_cell": {"a": 4.31, "b": 7.47, "gamma": 90.0}}}, "ground_state": {"method": "r²SCAN+rVV10", "program": "dft", "energy_above_hull_meV_per_atom": 0, "magnetic_order": "none"}, "notes_on_the_results": {"notes": ["The values leave out spin–orbit coupling, which takes the crystal's gap from 0.37 to 0.08 eV, and can move both band edges. If it inverts the bands, the real face may have states that cross the gap."]}, "run_times": {"this_property": ["The learned potential PET-OMat, first guess at the structure, which DFT may not use (10 atoms): 14 s on 4 vCPUs (AMD EPYC).", "The learned potential PET-OMat, screening and relaxations of candidate slabs (at most 128 atoms, 16 faces): 3.1 min on 16 vCPUs (AMD EPYC).", "r²SCAN+rVV10 single point, 3 runs (28 k-points, cell with vacuum): from 27 s (20 atoms) to 44 s (30 atoms) on 16 vCPUs (AMD EPYC), summing to 1.8 min.", "r²SCAN+rVV10 single point, 2 runs: 29 s (20 atoms, 12 k-points, cell with vacuum) and 46 s (10 atoms, 112 k-points) on 4 vCPUs (AMD EPYC).", "r²SCAN+rVV10 relaxation in a fixed cell, 2 runs (18 k-points, cell with vacuum): 28 s (20 atoms, 5 steps) and 51 s (30 atoms, 7 steps) on 16 vCPUs (AMD EPYC).", "r²SCAN+rVV10 single point with band energies (30 atoms, 28 k-points, bands at 26 k-points, cell with vacuum): 76 s on 16 vCPUs (AMD EPYC).", "r²SCAN+rVV10 single point with band energies, 2 runs (10 atoms, 64 k-points, bands at 1 k-point): 18 to 21 s each on 4 vCPUs (AMD EPYC).", "HSE06 single point with band energies (10 atoms, 64 k-points, bands at 7 k-points): 76 s on 16 vCPUs (AMD EPYC).", "HSE06 single point (20 atoms, 12 k-points, cell with vacuum): 9.7 min on 16 vCPUs (AMD EPYC).", "Together these used 5.1 vCPU-hours."]}}